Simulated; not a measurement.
{"formula": "C14H14N8S4", "space_group": "P2_1/c", "property": "refractive index and optical absorption", "method": {"name": "r²SCAN+rVV10 by independent particles, moved to HSE06's gap, without excitons, local fields, phonons or spin–orbit coupling", "program": "dft", "known_error": "In our tests on three crystals of molecules or rare-gas atoms the refractive index was 6 to 9% too high, partly because their relaxed cells are denser than the measured ones."}, "notes": ["Local fields, which are strong in a molecule or a molecular ion, would lower the index most along its bonds, and can halve the birefringence.", "The onsets rest on HSE06's gap, which is too narrow in such crystals, and leave out excitons, which lower a real edge and so take back much of that error, or reverse it. In our two tests, that gap lay 0.3 and 0.4 eV above the measured edge of absorption.", "Coordinates of k are in the reciprocal axes of the conventional cell.", "The remaining notes are on the crystal's structure and ground state.", "In a crystal of molecules, the gap in r²SCAN+rVV10 was typically 35 to 45% narrower than by G₀W₀ in our tests."], "values": {"refractive_index_at_long_wavelengths": 1.92, "electronic_permittivity": 3.67, "refractive_index_at_589_nm": 2.0, "refractive_index_at_589_nm_by_polarisation": {"along b": 1.95, "at 51° from a": 1.95, "at 36° from c": 2.09}, "birefringence_at_long_wavelengths": 0.141, "birefringence_at_589_nm": 0.141, "abbe_number": 14, "onset_of_direct_absorption_at_1_per_μm_eV": 2.96, "onset_above_band_gap_eV": 0.01, "onset_of_direct_absorption_at_10_per_μm_eV": 4.05, "direct_absorption_at_589_nm_per_μm": 0, "efficiency_of_an_ideal_solar_cell_0.5_μm_thick_by_direct_absorption_percent": 2.5}, "structure": {"cell": {"a": 6.992, "b": 7.731, "c": 16.654, "beta": 104.21}, "sites": [["C", "4e", 0.0264, 0.0678, 0.1244], ["C", "4e", 0.0884, 0.5353, 0.9891], ["C", "4e", 0.1414, 0.0194, 0.4178], ["C", "4e", 0.2095, 0.66, 0.0377], ["C", "4e", 0.2555, 0.2109, 0.7003], ["C", "4e", 0.3051, 0.5511, 0.8974], ["C", "4e", 0.3693, 0.7246, 0.0121], ["H", "4e", 0.0558, 0.1155, 0.3775], ["H", "4e", 0.1443, 0.0809, 0.9642], ["H", "4e", 0.1827, 0.7091, 0.0948], ["H", "4e", 0.223, 0.0599, 0.8714], ["H", "4e", 0.3486, 0.5107, 0.8419], ["H", "4e", 0.3996, 0.228, 0.6016], ["H", "4e", 0.4622, 0.6772, 0.549], ["N", "4e", 0.1143, 0.0514, 0.9024], ["N", "4e", 0.1602, 0.1101, 0.085], ["N", "4e", 0.2837, 0.233, 0.1284], ["N", "4e", 0.4175, 0.6725, 0.943], ["S", "4e", 0.0503, 0.1792, 0.218], ["S", "4e", 0.3875, 0.0607, 0.763]], "relaxed_in": "r²SCAN+rVV10", "starting_structure": "a measured one from the Crystallography Open Database"}, "ground_state": {"method": "r²SCAN+rVV10", "program": "dft", "energy_above_hull_meV_per_atom": 209, "magnetic_order": "none"}, "notes_on_the_results": {"notes": ["Every transition is moved up by 0.78 eV, which makes the least direct gap 2.96 eV, as in HSE06. That is also its band gap, to within 0.02 eV.", "The transition across r²SCAN+rVV10's least direct gap, at a point near k = (0.13, 0, 0.2), is forbidden or nearly so: its Kane energy 2|p|²/m is under 0.01 eV. The first transition at that point whose mean Kane energy is 1 eV or more lies 1.21 eV higher.", "The polarisations' onsets lie close together: their spread, from where one reaches 1 per μm to where all do, is 0.02 eV.", "Up to 10 eV, the mean ε₂, smoothed by 0.1 eV, has 5 peaks, of which the lowest in energy and the most prominent are 5.2 at 4.2 eV, 4.1 at 4.8 eV, 3.6 at 6.7 eV and 2.5 at 8.2 eV.", "Sunlight (AM1.5G) offers 2.1 mA/cm² above the band gap of 2.95 eV, of which a film 500 nm thick on a mirror, with no reflection at its front, absorbs 1.0. With only the radiative loss of a perfect absorber with that gap, a film's efficiency would be 2.5%.", "The remaining notes are on the crystal's structure and ground state.", "Its volume ends 8% smaller than in the measured structure from which it began. The calculation leaves out thermal and zero-point expansion."]}, "run_times": {"this_property": ["HSE06 single point with band energies (80 atoms, 12 k-points, bands at 8 k-points): 26 s on 32 vCPUs (AMD EPYC).", "r²SCAN+rVV10 single point with independent-particle optics (80 atoms, 24 k-points, 12-point k-mesh for the optics, 337 bands, k·p interpolation between the k-points): 27 s on 16 vCPUs (AMD EPYC).", "r²SCAN+rVV10 single point with independent-particle optics (80 atoms, 24 k-points, 1 k-point for the optics, 106 empty bands): 47 s on 16 vCPUs (Intel Xeon).", "Together these used 34 vCPU-minutes."]}}